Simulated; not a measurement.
{"formula": "ZnVSF5", "space_group": "P-1", "property": "surface energy and work function", "of": {"face": "(0 1 0)", "terminations": ["S, with 2 F at 0.25 Å beneath it as cut", "3 F, with V at 1.08 Å beneath it as cut"]}, "method": {"name": "r²SCAN on a slab", "program": "dft", "known_error": "In our r²SCAN tests on four faces of Fe and Ni, work functions were 0.25 to 1.0 eV too low, and Fe's mean surface energy matched measurement; other magnets' are untested."}, "notes": ["The slab was started in the crystal's magnetic order, and no other was tried at the face.", "The surface stress is rough: in our test on one face of a metal, it went from 0.8 to 1.9 N/m with the mesh and the thickness.", "The moments are sizes, for each element's outermost atoms, however deep those lie. Each is within a sphere whose radius is about 0.4 of its atom's shortest bond, so a change in that bond at the face changes the value by that alone.", "The cut breaks 3.7 Zn–F (2.01 to 2.02 Å) and 1.9 V–F (1.93 Å) bonds per nm², for the two new faces together.", "The slab's two sides differ, so its energy and stress are their means, and any pair of numbers is in the order of the terminations.", "The slab's atoms weren't shaken in DFT, so any distortion that orders the orbitals at the face may have been missed. In our tests with a U on six faces whose ions have a choice of orbitals, shaking lowered two surface energies, by 12 and 23%.", "The slab is bare and stoichiometric. A learned potential (PET-OMat) chose its cut and starting positions, from which r²SCAN relaxed it, with its middle held. A reconstruction may have been missed, and no other thickness was tried.", "The remaining notes are on the crystal's structure and ground state.", "Without a U, r²SCAN can turn an insulating oxide or halide with moments into a metal.", "r²SCAN can give a metal moments that are too large, or that the real one lacks, and can choose the wrong order."], "caution": "Some of these results are doubtful; see the notes after them.", "structure": {"cell": {"a": 6.185, "b": 6.205, "c": 8.922, "alpha": 91.56, "beta": 103.08, "gamma": 108.74}, "sites": [["Zn", "2i", 0.1005, 0.5239, 0.2282], ["V", "1a", 0, 0, 0], ["V", "1e", 0.5, 0.5, 0], ["S", "2i", 0.1544, 0.6029, 0.4878], ["F", "2i", -0.0356, 0.8126, 0.8228], ["F", "2i", 0.243, 0.5607, 0.8774], ["F", "2i", 0.1292, 0.8132, 0.1248], ["F", "2i", 0.3099, 0.182, -0.015], ["F", "2i", 0.4099, 0.5599, 0.179]], "relaxed_in": "r²SCAN", "starting_structure": "a calculated one from the Alexandria database", "slab": {"atoms": 64, "thickness_A": 11.7, "surface_cell": {"a": 9.64, "b": 11.95, "gamma": 111.0}}}, "values": {"mean_surface_energy_J_per_m2": 0.33, "work_function_eV": [5.19, 6.99], "mean_tensile_surface_stress_averaged_over_directions_N_per_m": 0.3, "outer_atoms_move_out_from_slab_middle_A": [{"S": -0.02}, {"F": {"least": -0.18, "greatest": -0.06}}], "moment_within_spheres_of_topmost_atoms_μB": [{"V": 1.49}, {"V": 0.26}], "their_moment_within_spheres_in_the_crystal_μB": [{"V": 1.18}, {"V": 1.15}]}, "ground_state": {"method": "r²SCAN", "program": "dft", "energy_above_hull_meV_per_atom": 110, "magnetic_order": "antiferromagnetic", "kind_of_order_is_decided_in_this_method": false}, "notes_on_the_results": {"notes": ["The atoms of so soft a crystal can stay where the learned potential left them, with forces under the limit, so the outer atoms' moves are unsure.", "In r²SCAN+U (U = 1 eV on V) the crystal has a gap of 0.47 eV. Here it's relaxed and cut without the U, which our slabs keep only for closed shells, or for magnets with a clear gap. The slab's d or f electrons may still have settled in other orbitals than the crystal's, which isn't checked directly.", "Another cut of this face gives 0.28 J/m², as the mean of its two sides.", "Another cut of this face gives 0.3 J/m², as the mean of its two sides.", "Another cut of this face gives 0.41 J/m².", "The remaining notes are on the crystal's structure and ground state.", "The crystal's relaxation moved far from the starting structure.", "The magnetic order is undecided, since the lowest states are too close to rank with confidence."]}, "run_times": {"this_property": ["The learned potential PET-OMat, first guess at the structure, which DFT may not use (32 atoms): 11 s on 4 vCPUs (AMD EPYC).", "The learned potential PET-OMat, screening and relaxations of candidate slabs, 4 runs: from 3.5 min (at most 96 atoms, 1 face) to 13 min (at most 96 atoms, 13 faces) on 16 vCPUs (AMD EPYC), summing to 29 min.", "r²SCAN relaxation in a fixed cell, 9 runs (64 atoms, spin-polarised, cell with vacuum): from 7.2 min (16 k-points, 8 steps) to 13 min (16 k-points, 13 steps) on 16 vCPUs (AMD EPYC), summing to 93 min.", "r²SCAN single point, 12 runs (spin-polarised): from 4.6 min (32 atoms, 360 k-points) to 11 min (64 atoms, 48 k-points, cell with vacuum) on 16 vCPUs (AMD EPYC), summing to 94 min.", "r²SCAN single point with band energies, 4 runs (64 atoms, 30 k-points, bands at 14 k-points, spin-polarised, cell with vacuum): 8.8 to 11 min each on 16 vCPUs (AMD EPYC), summing to 39 min.", "Together these used 68 vCPU-hours.", "These runs were for 9 cuts of its faces together."]}}